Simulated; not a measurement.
{"formula": "La2Rh3CuGa4", "space_group": "P-4m2", "property": "orbital make-up of the electronic states", "method": {"name": "r²SCAN, with Löwdin's projections of the states", "program": "our DFT code", "known_error": "In our tests on 61 crystals, our DFT code and VASP agreed within 0.05 eV on a centre and 1 point on a share nine times in ten, but another choice of orbitals often changes a share by 10 to 60% of itself, and typically moves a centre by 0.1 eV, or by 0.3 for an early metal's d and 0.7 for a metal's p."}, "notes": ["Our DFT code projects the states on free atoms' orbitals, made orthogonal by Löwdin's method, and our own script averages over energy, so counts and shares are approximate.", "A shell's centre is the mean energy of the middle 80% of its filled states, over all its element's atoms, and its marks are the means around their 10% and 90% points. Its count includes its share of the bonds, so a formally empty shell has one too.", "Energies are from the Fermi level, and states are counted down to −12 eV, or −17 for La 5d, Ga 4s and Ga 4p. A shell may have gaps between its marks, so its centre is a mean and needn't be a level. Weight in a distant band can pull a mark far out, and the centre too.", "Densities of states are of both spins, and are converged to about 5%, except beside narrow peaks and in dips. Those at the Fermi level are averaged over about 0.1 eV, so beside a steep edge they take in its tail.", "The rest of the states lies in shells that aren't named, such as most elements' outer s, or in no orbital, as between the atoms. Most metals' empty p shells aren't projected on, so their neighbours' counts and shares take in part of that weight.", "The d shell of La is wide enough to take in part of the neighbours' states, so its weight in the filled states and at the Fermi level can be too high.", "The f shell of La is empty in the free atom, so its count is mixed in from other states, and its weight in the filled states and at the Fermi level depends much on the projection."], "structure": {"cell": {"a": 4.305, "c": 10.126}, "sites": [["La", "2g", 0, 0.5, 0.2455], ["Rh", "1a", 0, 0, 0], ["Rh", "2g", 0, 0.5, 0.6294], ["Cu", "1b", 0.5, 0.5, 0], ["Ga", "1c", 0.5, 0.5, 0.5], ["Ga", "1d", 0, 0, 0.5], ["Ga", "2g", 0, 0.5, 0.8778]], "relaxed_in": "r²SCAN", "starting_structure": "a calculated one from the Alexandria database"}, "values": {"filled_shells": {"La 5d": {"electrons_per_atom": 2.0, "centre_eV": -2.66, "lower_mark_eV": -6.8, "upper_mark_eV": -0.3}, "La 4f": {"electrons_per_atom": 0.2, "centre_eV": -1.79, "lower_mark_eV": -4.5, "upper_mark_eV": -0.2}, "Rh 4d": {"electrons_per_atom": 8.4, "centre_eV": -2.47, "lower_mark_eV": -4.1, "upper_mark_eV": -1.2}, "Cu 3d": {"electrons_per_atom": 9.7, "centre_eV": -3.36, "lower_mark_eV": -4.0, "upper_mark_eV": -2.5}, "Ga 4s": {"electrons_per_atom": 1.2, "centre_eV": -6.79, "lower_mark_eV": -8.3, "upper_mark_eV": -2.6}, "Ga 4p": {"electrons_per_atom": 2.0, "centre_eV": -2.83, "lower_mark_eV": -5.7, "upper_mark_eV": -0.4}}, "states_at_the_fermi_level_per_eV_per_atom": 0.67, "mean_states_per_eV_per_atom_in_ranges_from_the_fermi_level": {"−1.5 to 0 eV": 0.54, "−0.3 to 0 eV": 0.63, "0 to 0.3 eV": 0.73, "0 to 1.5 eV": 0.58}, "shares_at_the_fermi_level_percent": {"Ga 4p": 33, "Rh 4d": 28, "La 5d": 24, "Ga 4s": 4, "La 4f": 3, "Cu 3d": 2, "the rest": 6}, "states_at_the_fermi_level_per_eV_per_atom_of_its_element": {"La 5d": 0.79, "La 4f": 0.1, "Rh 4d": 0.61, "Cu 3d": 0.15, "Ga 4s": 0.059, "Ga 4p": 0.56}}, "ground_state": {"method": "r²SCAN", "program": "our DFT code", "energy_above_hull_meV_per_atom": 53, "magnetic_order": "none"}, "notes_on_the_results": {"notes": ["Within 1.5 eV of the Fermi level the density of states, per eV and atom and averaged over about 0.1 eV, is highest (0.75) at +0.15 eV. It stays above half of that from −0.93 to +1.08 eV. Within 1.5 eV of the Fermi level it is lowest (0.36) at −1.05 eV."]}, "run_times": {"this_property": ["Our DFT code, r²SCAN single point with density of states (10 atoms, 256 k-points, 1,575-point k-mesh for the density of states): 35 s on 16 vCPUs (AMD EPYC)."]}}